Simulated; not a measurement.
{"material": "monolayer PtS₂ on Ta(100)", "family": "contacts to monolayer semiconductors", "design": {"channel": "PtS2", "contact": "Ta", "face": "(100)"}, "system": "monolayer PtS₂ on Ta(100)", "channel": "PtS₂", "contact": "Ta", "contact_structure": "bcc", "contact_face": "(100)", "method": "One unstrained sheet on a slab of the contact, relaxed in r²SCAN+rVV10 by our DFT code, with 0.1 eV of Gaussian smearing, from a structure that the learned potential PET-MAD had chosen and relaxed. The free sheet's HSE06 band edges, with spin–orbit shifts from r²SCAN in VASP, are placed by the electrostatic potential at the sheet's innermost atoms. The values are the cells' weighted mean.", "check_against_measurements": {"summary": "Against published spectra of 18 monolayers on clean conductors (such as those of Bruix et al.), hole barriers were 0.20 eV off (root mean square, and 0.64 at worst), and the change from one channel to another 0.13 eV off, while three monolayer transistors' electron barriers (Xing et al. and Liu et al.) were 0.16 to 0.63 eV under the calculated ones. The change from one contact to another is much less sure: in those spectra it was 0.23 eV off, no better than predicting no change (0.20), and in devices, mostly of thicker flakes that were calculated as one sheet, it was 0.34 eV off against 0.42, a gain that rests on one laboratory's series, with only 5 of 14 large calculated changes measured at half their size or more. One more measured contact gave no result, as its relaxation didn't settle. A later comparison, with one spectrum each of MoSSe, WSSe, PtTe₂, phosphorene, arsenene and PbI₂ (such as that of Sakano et al.), was worse: their hole barriers were 0.38 eV off (0.73 for phosphorene), and a change of channel 0.41 eV, against 0.73 for predicting none. Beyond those, only the dichalcogenides of Mo and W, PtSe₂, InSe and GaSe were compared. The other properties, the metallic compounds and most of the other contacts weren't.", "properties": {"electron barrier": {"bar": "missed, with an error of 0.23 eV in a change of contact in spectra, against 0.20 for predicting no change, though it met the bar in devices and, over all the spectra, for a change of channel", "least_change_taken_as_resolved": "0.45 eV"}, "hole barrier": {"bar": "missed, with an error of 0.23 eV in a change of contact in spectra, against 0.20 for predicting no change, though it met the bar in devices and, over all the spectra, for a change of channel", "least_change_taken_as_resolved": "0.45 eV"}}, "failed": {"a barrier's change between two contacts, against spectra": "an error in a change of 0.23 eV, against a bar of 0.40 and 0.20 for predicting no change, though it beat that against devices"}}, "limits": "This is an ideal, clean and static contact to an undoped sheet, unlike a metal that is evaporated straight onto one. The free sheet's edges are moved rigidly, which leaves out the contact's screening of the gap and the mixing of their states. Barriers read from transistors can be far lower. Only pure Fe, Co and Ni have spin, and no charge density wave is looked for, though a contact's free top layer can relax into one. The sheet can shift one thin slab's work function by up to about 0.3 eV.", "caution": "Some of these results are doubtful; see the notes after them.", "definitions": "The electron barrier is the sheet's conduction edge less the Fermi level, and the hole barrier the Fermi level less its valence edge. The spacing is between the two facing planes of atoms. The work of separation parts the two without letting either relax.", "free_sheet": {"structure": "1T", "lattice_A": [3.523, 3.523], "ionisation_energy_eV": 6.964, "electron_affinity_eV": 4.313}, "values": {"electron_barrier_eV": 2.057, "hole_barrier_eV": 0.593, "work_function_of_slab_underside_eV": 3.978, "vacuum_level_change_on_adding_sheet_eV": 1.536, "rigid_work_of_separation_J_per_m2": 6.219, "spacing_between_outer_planes_A": 1.643}, "cells": [{"contact_thickness": "5 planes", "contact_strains": [0.0295, -0.0387], "area_A2": 129.0, "weight": 0.5, "values": {"electron_barrier_eV": 2.059, "hole_barrier_eV": 0.591, "work_function_of_slab_underside_eV": 3.973, "vacuum_level_change_on_adding_sheet_eV": 1.547, "rigid_work_of_separation_J_per_m2": 6.216, "spacing_between_outer_planes_A": 1.644}, "largest_force_eV_per_A": 0.015, "structure_from_learned_potential": {"cell_A": [[-10.57, 0.0, 0.0], [3.523, -12.205, 0.0], [0.0, 0.0, 25.484]], "symbols": ["Pt", "S", "S", "Pt", "S", "S", "Pt", "S", "S", "Pt", "S", "S", "Pt", "S", "S", "Pt", "S", "S", "Pt", "S", "S", "Pt", "S", "S", "Pt", "S", "S", "Pt", "S", "S", "Pt", "S", "S", "Pt", "S", "S", "Ta", "Ta", "Ta", "Ta", "Ta", "Ta", "Ta", "Ta", "Ta", "Ta", "Ta", "Ta", "Ta", "Ta", "Ta", "Ta", "Ta", "Ta", "Ta", "Ta", "Ta", "Ta", "Ta", "Ta", "Ta", "Ta", "Ta", "Ta", "Ta", "Ta", "Ta", "Ta", "Ta", "Ta", "Ta", "Ta", "Ta", "Ta", "Ta", "Ta", "Ta", "Ta", "Ta", "Ta", "Ta", "Ta", "Ta", "Ta", "Ta", "Ta", "Ta", "Ta", "Ta", "Ta", "Ta", "Ta", "Ta", "Ta", "Ta", "Ta"], "positions_A": [[-12.881, -10.898, 17.146], [-12.527, -8.733, 18.296], [-11.078, -10.009, 15.794], [-14.291, -7.817, 17.026], [-14.031, -5.917, 18.341], [-12.519, -6.924, 15.643], [-16.242, -4.873, 16.673], [-16.41, -2.944, 17.919], [-14.468, -3.868, 15.491], [-9.294, -11.056, 16.977], [-9.025, -8.976, 18.185], [-7.523, -10.546, 15.403], [-10.744, -7.934, 16.877], [-10.596, -5.727, 17.768], [-8.879, -7.656, 15.331], [-12.65, -4.839, 16.825], [-13.055, -3.068, 18.271], [-11.147, -3.537, 15.388], [-14.642, -1.872, 16.942], [-14.692, 0.127, 18.234], [-12.922, -0.813, 15.7], [-5.848, -10.708, 17.026], [-5.466, -8.462, 18.484], [-4.096, -9.927, 15.611], [-7.225, -7.934, 17.016], [-7.623, -5.632, 17.577], [-5.478, -7.008, 15.63], [-9.177, -4.597, 16.175], [-9.028, -2.453, 17.629], [-7.578, -4.078, 14.437], [-10.899, -1.571, 16.568], [-10.97, 0.188, 18.105], [-8.461, -0.947, 14.466], [-7.133, -1.208, 17.237], [-7.691, 0.665, 18.374], [-5.255, -0.068, 14.268], [-6.467, -2.068, 13.478], [-3.182, -1.062, 13.414], [-0.013, 0.035, 13.595], [-5.475, -5.118, 13.745], [-2.302, -4.05, 13.593], [0.876, -3.036, 13.524], [-4.642, -8.163, 13.628], [-1.462, -7.142, 13.329], [1.77, -6.068, 13.542], [-3.825, -11.142, 13.455], [-0.645, -10.187, 13.353], [2.54, -9.114, 13.547], [-5.291, -0.03, 11.703], [1.462, -11.204, 11.886], [-5.904, -10.134, 11.91], [-4.39, -3.111, 11.866], [-1.151, -2.038, 11.861], [-8.518, -1.003, 11.813], [-3.534, -6.095, 11.921], [-0.278, -5.079, 11.866], [-7.604, -4.092, 11.81], [-2.665, -9.133, 11.838], [0.592, -8.134, 11.805], [-6.721, -7.116, 11.934], [-0.587, -10.171, 10.15], [2.642, -9.154, 10.15], [-4.698, -8.137, 10.15], [-3.23, -1.017, 10.15], [0.0, 0.0, 10.15], [-3.817, -11.188, 10.15], [-2.349, -4.068, 10.15], [0.881, -3.051, 10.15], [-6.459, -2.034, 10.15], [-1.468, -7.12, 10.15], [1.762, -6.102, 10.15], [-5.578, -5.085, 10.15], [0.587, -8.137, 8.463], [-6.753, -7.12, 8.463], [-3.523, -6.102, 8.463], [1.468, -11.188, 8.463], [-5.872, -10.171, 8.463], [-2.642, -9.154, 8.463], [-1.174, -2.034, 8.463], [-8.515, -1.017, 8.463], [-5.285, 0.0, 8.463], [-0.294, -5.085, 8.463], [-7.634, -4.068, 8.463], [-4.404, -3.051, 8.463], [1.762, -6.102, 7.0], [-5.578, -5.085, 7.0], [-2.349, -4.068, 7.0], [2.642, -9.154, 7.0], [-4.698, -8.137, 7.0], [-1.468, -7.12, 7.0], [0.0, 0.0, 7.0], [-3.817, -11.188, 7.0], [-0.587, -10.171, 7.0], [0.881, -3.051, 7.0], [-6.459, -2.034, 7.0], [-3.23, -1.017, 7.0]]}, "structure_after_dft": {"cell_A": [[-10.57, 0.0, 0.0], [3.523, -12.205, 0.0], [0.0, 0.0, 25.484]], "symbols": ["Pt", "S", "S", "Pt", "S", "S", "Pt", "S", "S", "Pt", "S", "S", "Pt", "S", "S", "Pt", "S", "S", "Pt", "S", "S", "Pt", "S", "S", "Pt", "S", "S", "Pt", "S", "S", "Pt", "S", "S", "Pt", "S", "S", "Ta", "Ta", "Ta", "Ta", "Ta", "Ta", "Ta", "Ta", "Ta", "Ta", "Ta", "Ta", "Ta", "Ta", "Ta", "Ta", "Ta", "Ta", "Ta", "Ta", "Ta", "Ta", "Ta", "Ta", "Ta", "Ta", "Ta", "Ta", "Ta", "Ta", "Ta", "Ta", "Ta", "Ta", "Ta", "Ta", "Ta", "Ta", "Ta", "Ta", "Ta", "Ta", "Ta", "Ta", "Ta", "Ta", "Ta", "Ta", "Ta", "Ta", "Ta", "Ta", "Ta", "Ta", "Ta", "Ta", "Ta", "Ta", "Ta", "Ta"], "positions_A": [[-12.833, -10.446, 17.214], [-12.627, -8.166, 18.113], [-11.115, -9.706, 15.741], [-14.355, -7.188, 16.9], [-13.808, -4.596, 18.626], [-12.587, -6.277, 15.603], [-15.865, -4.928, 17.754], [-16.523, -2.881, 18.458], [-14.894, -3.15, 14.451], [-9.252, -10.707, 16.886], [-9.078, -8.623, 18.014], [-7.441, -10.345, 15.356], [-10.798, -7.557, 16.702], [-10.358, -5.556, 17.828], [-8.888, -7.525, 15.188], [-12.743, -4.149, 16.637], [-13.237, -2.55, 18.337], [-10.961, -3.274, 15.5], [-15.072, -1.211, 18.1], [-14.52, 0.918, 18.422], [-12.612, -0.493, 15.518], [-5.785, -10.36, 17.053], [-5.403, -8.165, 18.224], [-4.055, -9.887, 15.496], [-7.218, -7.703, 16.79], [-7.468, -5.549, 17.583], [-5.488, -6.783, 15.381], [-9.032, -4.453, 16.235], [-9.14, -2.323, 17.945], [-7.524, -4.073, 14.452], [-10.82, -1.335, 16.728], [-10.975, 0.555, 18.128], [-8.564, -0.956, 14.401], [-7.214, -1.112, 17.841], [-7.61, 0.996, 18.44], [-5.259, 0.034, 14.341], [-6.446, -2.029, 13.497], [-3.205, -1.072, 13.466], [-0.215, 0.047, 13.669], [-5.549, -5.181, 13.5], [-2.214, -4.134, 13.597], [0.881, -3.054, 13.477], [-4.636, -8.212, 13.577], [-1.469, -7.128, 13.39], [1.772, -5.996, 13.38], [-3.872, -11.16, 13.435], [-0.637, -10.146, 13.287], [2.542, -9.059, 13.428], [-5.287, -0.005, 11.725], [1.456, -11.182, 11.814], [-5.912, -10.141, 11.846], [-4.363, -3.098, 11.789], [-1.176, -2.036, 11.84], [-8.551, -0.989, 11.767], [-3.499, -6.131, 11.833], [-0.3, -5.075, 11.82], [-7.603, -4.058, 11.76], [-2.669, -9.14, 11.792], [0.568, -8.119, 11.753], [-6.714, -7.129, 11.822], [-0.587, -10.171, 10.131], [2.642, -9.154, 10.131], [-4.698, -8.137, 10.131], [-3.23, -1.017, 10.131], [0.0, 0.0, 10.131], [-3.817, -11.188, 10.131], [-2.349, -4.068, 10.131], [0.881, -3.051, 10.131], [-6.459, -2.034, 10.131], [-1.468, -7.12, 10.131], [1.762, -6.102, 10.131], [-5.578, -5.085, 10.131], [0.587, -8.137, 8.458], [-6.753, -7.12, 8.458], [-3.523, -6.102, 8.458], [1.468, -11.188, 8.458], [-5.872, -10.171, 8.458], [-2.642, -9.154, 8.458], [-1.174, -2.034, 8.458], [-8.515, -1.017, 8.458], [-5.285, 0.0, 8.458], [-0.294, -5.085, 8.458], [-7.634, -4.068, 8.458], [-4.404, -3.051, 8.458], [1.762, -6.102, 6.995], [-5.578, -5.085, 6.995], [-2.349, -4.068, 6.995], [2.642, -9.154, 6.995], [-4.698, -8.137, 6.995], [-1.468, -7.12, 6.995], [0.0, 0.0, 6.995], [-3.817, -11.188, 6.995], [-0.587, -10.171, 6.995], [0.881, -3.051, 6.995], [-6.459, -2.034, 6.995], [-3.23, -1.017, 6.995]]}}, {"contact_thickness": "6 planes", "contact_strains": [0.0295, -0.0387], "area_A2": 129.0, "weight": 0.5, "values": {"electron_barrier_eV": 2.054, "hole_barrier_eV": 0.596, "work_function_of_slab_underside_eV": 3.982, "vacuum_level_change_on_adding_sheet_eV": 1.526, "rigid_work_of_separation_J_per_m2": 6.222, "spacing_between_outer_planes_A": 1.642}, "largest_force_eV_per_A": 0.026, "structure_from_learned_potential": {"cell_A": [[-10.57, 0.0, 0.0], [3.523, -12.205, 0.0], [0.0, 0.0, 27.151]], "symbols": ["Pt", "S", "S", "Pt", "S", "S", "Pt", "S", "S", "Pt", "S", "S", "Pt", "S", "S", "Pt", "S", "S", "Pt", "S", "S", "Pt", "S", "S", "Pt", "S", "S", "Pt", "S", "S", "Pt", "S", "S", "Pt", "S", "S", "Ta", "Ta", "Ta", "Ta", "Ta", "Ta", "Ta", "Ta", "Ta", "Ta", "Ta", "Ta", "Ta", "Ta", "Ta", "Ta", "Ta", "Ta", "Ta", "Ta", "Ta", "Ta", "Ta", "Ta", "Ta", "Ta", "Ta", "Ta", "Ta", "Ta", "Ta", "Ta", "Ta", "Ta", "Ta", "Ta", "Ta", "Ta", "Ta", "Ta", "Ta", "Ta", "Ta", "Ta", "Ta", "Ta", "Ta", "Ta", "Ta", "Ta", "Ta", "Ta", "Ta", "Ta", "Ta", "Ta", "Ta", "Ta", "Ta", "Ta", "Ta", "Ta", "Ta", "Ta", "Ta", "Ta", "Ta", "Ta", "Ta", "Ta", "Ta", "Ta"], "positions_A": [[-13.933, -8.877, 18.563], [-13.76, -6.676, 19.466], [-12.085, -8.638, 16.998], [-15.799, -5.77, 18.538], [-16.194, -4.062, 20.058], [-14.334, -4.439, 17.1], [-17.758, -2.826, 18.716], [-17.854, -0.798, 19.97], [-16.084, -1.758, 17.428], [-10.413, -8.868, 18.658], [-10.791, -6.567, 19.226], [-8.667, -7.95, 17.269], [-12.374, -5.552, 17.857], [-12.236, -3.433, 19.398], [-10.802, -5.078, 16.091], [-14.06, -2.497, 18.329], [-14.128, -0.711, 19.824], [-11.745, -1.955, 16.101], [-15.982, 0.221, 18.685], [-15.721, 2.301, 19.859], [-14.204, 0.681, 17.07], [-6.902, -8.719, 18.692], [-6.633, -6.828, 20.043], [-5.124, -7.843, 17.324], [-8.88, -5.784, 18.29], [-8.958, -3.924, 19.681], [-7.044, -4.8, 17.231], [-10.353, -2.19, 19.347], [-10.874, -0.176, 20.151], [-8.511, -1.107, 16.021], [-12.539, 0.582, 18.712], [-12.18, 2.799, 20.11], [-10.768, 1.303, 17.297], [-9.008, 0.378, 18.907], [-8.672, 2.645, 20.009], [-7.223, 1.232, 17.518], [-6.41, -2.073, 15.157], [-3.281, -0.97, 15.271], [-0.004, 0.054, 15.151], [-5.532, -5.024, 15.29], [-2.35, -4.072, 15.169], [0.847, -3.072, 15.115], [-4.697, -8.165, 15.015], [-1.446, -7.071, 15.198], [1.867, -6.129, 15.39], [-3.878, -11.194, 15.078], [-0.701, -10.119, 15.218], [2.719, -9.179, 15.299], [-5.312, -0.014, 13.57], [1.435, -11.147, 13.579], [-5.891, -10.161, 13.509], [-4.395, -3.044, 13.531], [-1.183, -2.014, 13.466], [-8.514, -1.037, 13.418], [-3.51, -6.099, 13.54], [-0.257, -5.111, 13.449], [-7.619, -4.113, 13.538], [-2.641, -9.15, 13.476], [0.622, -8.137, 13.599], [-6.75, -7.106, 13.595], [-0.587, -10.171, 11.868], [2.642, -9.154, 11.868], [-4.698, -8.137, 11.868], [-3.23, -1.017, 11.868], [0.0, 0.0, 11.868], [-3.817, -11.188, 11.868], [-2.349, -4.068, 11.868], [0.881, -3.051, 11.868], [-6.459, -2.034, 11.868], [-1.468, -7.12, 11.868], [1.762, -6.102, 11.868], [-5.578, -5.085, 11.868], [0.587, -8.137, 10.146], [-6.753, -7.12, 10.146], [-3.523, -6.102, 10.146], [1.468, -11.188, 10.146], [-5.872, -10.171, 10.146], [-2.642, -9.154, 10.146], [-1.174, -2.034, 10.146], [-8.515, -1.017, 10.146], [-5.285, 0.0, 10.146], [-0.294, -5.085, 10.146], [-7.634, -4.068, 10.146], [-4.404, -3.051, 10.146], [1.762, -6.102, 8.464], [-5.578, -5.085, 8.464], [-2.349, -4.068, 8.464], [2.642, -9.154, 8.464], [-4.698, -8.137, 8.464], [-1.468, -7.12, 8.464], [0.0, 0.0, 8.464], [-3.817, -11.188, 8.464], [-0.587, -10.171, 8.464], [0.881, -3.051, 8.464], [-6.459, -2.034, 8.464], [-3.23, -1.017, 8.464], [-7.634, -4.068, 7.0], [-4.404, -3.051, 7.0], [-1.174, -2.034, 7.0], [-6.753, -7.12, 7.0], [-3.523, -6.102, 7.0], [-0.294, -5.085, 7.0], [-5.872, -10.171, 7.0], [-2.642, -9.154, 7.0], [0.587, -8.137, 7.0], [-8.515, -1.017, 7.0], [-5.285, 0.0, 7.0], [1.468, -11.188, 7.0]]}, "structure_after_dft": {"cell_A": [[-10.57, 0.0, 0.0], [3.523, -12.205, 0.0], [0.0, 0.0, 27.151]], "symbols": ["Pt", "S", "S", "Pt", "S", "S", "Pt", "S", "S", "Pt", "S", "S", "Pt", "S", "S", "Pt", "S", "S", "Pt", "S", "S", "Pt", "S", "S", "Pt", "S", "S", "Pt", "S", "S", "Pt", "S", "S", "Pt", "S", "S", "Ta", "Ta", "Ta", "Ta", "Ta", "Ta", "Ta", "Ta", "Ta", "Ta", "Ta", "Ta", "Ta", "Ta", "Ta", "Ta", "Ta", "Ta", "Ta", "Ta", "Ta", "Ta", "Ta", "Ta", "Ta", "Ta", "Ta", "Ta", "Ta", "Ta", "Ta", "Ta", "Ta", "Ta", "Ta", "Ta", "Ta", "Ta", "Ta", "Ta", "Ta", "Ta", "Ta", "Ta", "Ta", "Ta", "Ta", "Ta", "Ta", "Ta", "Ta", "Ta", "Ta", "Ta", "Ta", "Ta", "Ta", "Ta", "Ta", "Ta", "Ta", "Ta", "Ta", "Ta", "Ta", "Ta", "Ta", "Ta", "Ta", "Ta", "Ta", "Ta"], "positions_A": [[-14.057, -8.568, 18.382], [-13.61, -6.572, 19.512], [-12.16, -8.548, 16.84], [-15.976, -5.16, 18.318], [-16.477, -3.559, 20.013], [-14.186, -4.291, 17.18], [-18.312, -2.219, 19.772], [-17.75, -0.097, 20.109], [-15.848, -1.503, 17.195], [-10.482, -8.723, 18.442], [-10.708, -6.584, 19.272], [-8.749, -7.805, 17.041], [-12.268, -5.47, 17.938], [-12.383, -3.334, 19.632], [-10.762, -5.089, 16.143], [-14.052, -2.347, 18.4], [-14.212, -0.465, 19.81], [-11.791, -1.968, 16.098], [-16.011, 0.487, 18.57], [-15.85, 2.575, 19.687], [-14.186, 0.854, 17.042], [-7.044, -8.199, 18.566], [-6.478, -5.604, 20.303], [-5.269, -7.284, 17.28], [-8.541, -5.956, 19.459], [-9.192, -3.892, 20.125], [-7.561, -4.173, 16.144], [-10.457, -2.12, 19.531], [-10.846, -0.014, 20.147], [-8.497, -0.986, 16.037], [-12.53, 0.799, 18.737], [-12.184, 3.021, 19.882], [-10.806, 1.303, 17.178], [-9.025, 0.738, 18.914], [-8.844, 3.028, 19.788], [-7.315, 1.482, 17.434], [-6.446, -2.087, 15.145], [-3.443, -0.986, 15.365], [-0.05, 0.014, 15.127], [-5.456, -5.132, 15.27], [-2.348, -4.064, 15.158], [0.89, -3.047, 15.184], [-4.706, -8.139, 15.067], [-1.454, -7.0, 15.052], [1.788, -6.183, 15.18], [-3.855, -11.178, 14.987], [-0.69, -10.085, 15.102], [2.724, -9.222, 15.264], [-5.296, 0.004, 13.497], [1.432, -11.163, 13.534], [-5.888, -10.166, 13.481], [-4.409, -3.055, 13.523], [-1.215, -2.007, 13.452], [-8.513, -1.021, 13.406], [-3.534, -6.096, 13.5], [-0.264, -5.072, 13.436], [-7.592, -4.114, 13.472], [-2.667, -9.136, 13.439], [0.627, -8.15, 13.508], [-6.727, -7.147, 13.513], [-0.587, -10.171, 11.86], [2.642, -9.154, 11.86], [-4.698, -8.137, 11.86], [-3.23, -1.017, 11.86], [0.0, 0.0, 11.86], [-3.817, -11.188, 11.86], [-2.349, -4.068, 11.86], [0.881, -3.051, 11.86], [-6.459, -2.034, 11.86], [-1.468, -7.12, 11.86], [1.762, -6.102, 11.86], [-5.578, -5.085, 11.86], [0.587, -8.137, 10.14], [-6.753, -7.12, 10.14], [-3.523, -6.102, 10.14], [1.468, -11.188, 10.14], [-5.872, -10.171, 10.14], [-2.642, -9.154, 10.14], [-1.174, -2.034, 10.14], [-8.515, -1.017, 10.14], [-5.285, 0.0, 10.14], [-0.294, -5.085, 10.14], [-7.634, -4.068, 10.14], [-4.404, -3.051, 10.14], [1.762, -6.102, 8.489], [-5.578, -5.085, 8.489], [-2.349, -4.068, 8.489], [2.642, -9.154, 8.489], [-4.698, -8.137, 8.489], [-1.468, -7.12, 8.489], [0.0, 0.0, 8.489], [-3.817, -11.188, 8.489], [-0.587, -10.171, 8.489], [0.881, -3.051, 8.489], [-6.459, -2.034, 8.489], [-3.23, -1.017, 8.489], [-7.634, -4.068, 7.025], [-4.404, -3.051, 7.025], [-1.174, -2.034, 7.025], [-6.753, -7.12, 7.025], [-3.523, -6.102, 7.025], [-0.294, -5.085, 7.025], [-5.872, -10.171, 7.025], [-2.642, -9.154, 7.025], [0.587, -8.137, 7.025], [-8.515, -1.017, 7.025], [-5.285, 0.0, 7.025], [1.468, -11.188, 7.025]]}}], "notes_on_the_results": {"notes": ["in the first cell, the atoms of the sheet's lowest plane lie from 0.87 to 2.27 Å over the contact's top plane, and the barriers are means over places that differ by up to 1.69 eV", "in the second cell, the atoms of the sheet's lowest plane lie from 0.88 to 2.28 Å over the contact's top plane, and the barriers are means over places that differ by up to 1.67 eV", "a bond in the sheet has changed by over 10%, so the barriers only say where the free sheet's edges would lie"]}, "run_times": ["starting structure from the learned potential PET-MAD, 2 runs (96 to 108 atoms): 127 to 136 s each on 16 vCPUs (AMD EPYC).", "r²SCAN+rVV10 relaxation in our DFT code, 6 runs (96 to 108 atoms): 378 to 2,860 s each on 60 vCPUs (AMD EPYC, Intel Xeon).", "r²SCAN+rVV10 single point in our DFT code, 2 runs (96 to 108 atoms): 133 to 175 s each on 60 vCPUs (AMD EPYC, Intel Xeon).", "r²SCAN+rVV10 single points on the whole and its two parts in our DFT code, 2 runs (96 to 108 atoms): 149 to 266 s each on 60 vCPUs (AMD EPYC)."]}